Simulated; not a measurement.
{"formula": "La2B8O15", "space_group": "P2/c", "property": "electronic permittivity and Born charges", "method": {"name": "HSE06 perturbation theory, with the ions held, on the structure from r²SCAN", "program": "dft", "known_error": "In our tests of HSE06 on 19 crystals without moments, the electronic permittivity was typically 2% from the measured one, and at worst 35% too low."}, "notes": ["The indices and the reflectance, at normal incidence, hold well below the gap and above the vibrations, and the polarisability is by Clausius and Mossotti's relation. A single permittivity is a mean over directions, and the single index and the reflectance follow from the mean electronic permittivity. The principal indices are listed lowest first, and the birefringence is their spread.", "Tensors have x along a and y in the plane of a and b, and a Born tensor is that of the atom at its site's listed position, with a row for each direction of the field. An element's sites are numbered in the structure's order.", "The structure's stability wasn't tested in HSE06.", "The remaining notes are on the crystal's structure and ground state.", "The gap in r²SCAN is typically 20 to 30% too narrow, by our tests."], "structure": {"cell": {"a": 9.203, "b": 4.221, "c": 12.517, "beta": 116.62}, "sites": [["La", "4g", 0.1444, 0.2339, 0.4475], ["B", "4g", 0.1072, 0.2862, 0.7043], ["B", "4g", 0.2838, 0.2305, 0.2345], ["B", "4g", 0.4048, 0.2823, 0.8733], ["B", "4g", 0.4157, 0.2081, 0.087], ["O", "2e", 0, 0.8467, 0.25], ["O", "4g", 0.0295, 0.2412, 0.5792], ["O", "4g", 0.1418, 0.3788, 0.2355], ["O", "4g", 0.2755, 0.1185, 0.7644], ["O", "4g", 0.2889, 0.2734, 0.123], ["O", "4g", 0.3407, 0.3085, 0.9607], ["O", "4g", 0.4266, 0.3777, 0.3388], ["O", "4g", 0.4454, 0.1277, 0.5916]], "relaxed_in": "r²SCAN", "starting_structure": "a calculated one from the Materials Project"}, "values": {"electronic_permittivity": 3.29, "refractive_index": 1.81, "principal_refractive_indices": [1.809, 1.815, 1.818], "birefringence": 0.01, "reflectance_below_the_gap": 0.084, "electronic_polarisability_Å3_per_formula_unit": 22.5, "electronic_permittivity_tensor": [[3.3, 0, 0.01], [0, 3.29, 0], [0.01, 0, 3.27]], "born_charges_e": [{"site": "La", "mean": 4.2, "tensor": [[4.27, 0.14, -0.08], [0.15, 4.19, 0], [-0.13, 0.03, 4.14]]}, {"site": "B1", "mean": 2.51, "tensor": [[2.44, 0.14, -0.04], [0.07, 2.39, 0], [0.12, -0.02, 2.7]]}, {"site": "B2", "mean": 2.58, "tensor": [[2.48, 0.12, -0.24], [-0.05, 2.5, 0.05], [-0.11, -0.07, 2.76]]}, {"site": "B3", "mean": 2.62, "tensor": [[2.76, -0.07, -0.02], [-0.06, 2.57, 0.01], [0, -0.03, 2.53]]}, {"site": "B4", "mean": 2.52, "tensor": [[2.72, -0.08, 0.21], [0.02, 2.42, 0.04], [0.02, 0.08, 2.44]]}, {"site": "O1", "mean": -1.97, "tensor": [[-2.38, 0, 0.67], [0, -1.56, 0], [0.53, 0, -1.98]]}, {"site": "O2", "mean": -2.17, "tensor": [[-2.02, -0.09, 0.46], [-0.1, -1.96, -0.13], [0.45, -0.17, -2.54]]}, {"site": "O3", "mean": -1.91, "tensor": [[-1.91, 0.33, -0.04], [0.37, -2.12, 0.18], [-0.15, 0.22, -1.7]]}, {"site": "O4", "mean": -1.85, "tensor": [[-1.62, 0.28, -0.44], [0.3, -2.09, -0.26], [-0.51, -0.32, -1.84]]}, {"site": "O5", "mean": -1.87, "tensor": [[-2.13, 0.07, 0.62], [0.1, -1.36, 0.01], [0.65, 0.03, -2.12]]}, {"site": "O6", "mean": -1.94, "tensor": [[-1.94, 0.18, 0.33], [0.13, -1.62, 0.19], [0.44, 0.15, -2.25]]}, {"site": "O7", "mean": -1.85, "tensor": [[-1.72, 0.31, -0.58], [0.35, -1.98, -0.19], [-0.57, -0.26, -1.84]]}, {"site": "O8", "mean": -1.86, "tensor": [[-2.14, -0.55, -0.52], [-0.51, -2.13, -0.08], [-0.47, -0.11, -1.31]]}]}, "ground_state": {"method": "r²SCAN", "program": "dft", "energy_above_hull_meV_per_atom": 10, "magnetic_order": "none"}, "run_times": {"this_property": ["HSE06 single point (50 atoms, 8 k-points): 23 s on 16 vCPUs (AMD EPYC).", "HSE06 DFPT permittivity and Born charges with their ground state (50 atoms, 8 k-points, further k-points of its own for the field's response): 2.5 min on 16 vCPUs (AMD EPYC).", "Together these used 47 vCPU-minutes."]}}